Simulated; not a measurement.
{"formula": "Ba3MgRuIrO9", "space_group": "P-3m1", "property": "a calculation that gave no result", "of": {"calculation": "a core-hole calculation", "settings": {"element": "Ir", "functional": "hse06"}}, "method": {"name": "a core-hole calculation in HSE06, for the crystal as relaxed in r²SCAN", "program": "dft"}, "notes": ["The remaining notes are on the crystal's structure and ground state.", "With spin–orbit coupling a gap in r²SCAN is usually too narrow, so it needn't be nearer the real one than the gap without.", "The magnetic orders were compared without spin–orbit coupling, which is strong on Ru and Ir, and can change which is lowest.", "r²SCAN can choose the wrong magnetic order, or give one to a crystal that really has none."], "caution": "The crystal's structure or ground state is in some doubt; see the notes after the results.", "structure": {"cell": {"a": 5.773, "c": 14.212}, "sites": [["Ba", "2c", 0, 0, 0.2488], ["Ba", "2d", "1/3", "2/3", 0.0883], ["Ba", "2d", "1/3", "2/3", 0.41], ["Mg", "1a", 0, 0, 0], ["Mg", "1b", 0, 0, 0.5], ["Ru", "2d", "1/3", "2/3", 0.6531], ["Ir", "2d", "1/3", "2/3", 0.8448], ["O", "6i", 0.1717, 0.8283, 0.583], ["O", "6i", 0.1709, 0.8291, 0.9181], ["O", "6i", 0.484, 0.516, 0.7498]], "relaxed_in": "r²SCAN", "starting_structure": "a calculated one from the Materials Project"}, "ground_state": {"method": "r²SCAN", "program": "dft", "energy_above_hull_meV_per_atom": 3, "magnetic_order": "antiferromagnetic"}, "notes_on_the_results": {"notes": ["The supercell needed more memory than a run is given here.", "The remaining notes are on the crystal's structure and ground state.", "In its magnetic order, a distortion strains the crystal by up to 0.4% and shifts atoms by up to 0.02 Å, which is averaged out in the structure that is given.", "Without a U, the gap in r²SCAN of a compound with moments on an open d shell can be several times too narrow."]}, "run_times": {"this_calculation": ["HSE06 single point (60 atoms, 12 k-points, spin-polarised): 3.2 min on 16 vCPUs (AMD EPYC).", "PBEsol+U DFPT permittivity and Born charges with their ground state (60 atoms, 36 k-points, further k-points of its own for the field's response, spin-polarised): 15 min on 16 vCPUs (AMD EPYC).", "pydefect, image-charge correction: 3 s on 4 vCPUs (AMD EPYC).", "HSE06 ΔSCF core-level binding energy from a ground state and a core-hole run, out of memory (120 atoms, 6 k-points, spin-polarised): 40 s on 32 vCPUs (Intel Xeon).", "Together these used 5.2 vCPU-hours."]}}